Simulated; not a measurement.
{"formula": "TiGeTe4", "space_group": "Cmc2_1", "property": "infrared spectrum", "method": {"name": "r²SCAN+rVV10, from the harmonic vibrations at Γ and the Born charges, with the response to a field in r²SCAN", "program": "dft", "known_error": "In our tests of r²SCAN on 200 measured infrared and Raman lines of 41 crystals, half of the frequencies were within 1.6% and nine in ten within 7%, soft ones worst, but no intensity was compared with a measurement."}, "notes": ["By symmetry, the optical modes are 6A2, seen in Raman spectra alone; and 11A1 + 5B1 + 11B2, seen in both Raman and infrared spectra.", "Only a few kinds of bond are examined in naming a mode's motion, so it may also stretch others.", "The lines are at their harmonic, transverse frequencies. Stability away from Γ wasn't calculated. Intensities are areas, averaged over directions and for a mole of the formula as it's written. A relative one has the largest as 100, and is null where symmetry forbids the line. Brackets give the direction of the field that is absorbed. Only the main shares of the kinetic energy are given.", "The values leave out spin–orbit coupling."], "caution": "The crystal's structure or ground state is in some doubt; see the notes after the results.", "values": {"infrared_active_lines": 27, "strongest_line_cm-1": 202, "its_intensity_km_per_mol": 340, "total_intensity_km_per_mol": 820, "highest_polar_longitudinal_frequency_cm-1": 272, "lines": [{"frequency_cm-1": 42, "symmetry": "A2", "relative_intensity": null, "raman_active": true, "kinetic_energy": "Te 90%"}, {"frequency_cm-1": 45, "symmetry": "A1 (∥ c)", "relative_intensity": 1, "raman_active": true, "kinetic_energy": "Te 82%, Ge 17%"}, {"frequency_cm-1": 47, "symmetry": "A2", "relative_intensity": null, "raman_active": true, "kinetic_energy": "Te 92%"}, {"frequency_cm-1": 51, "symmetry": "B1 (∥ a)", "relative_intensity": 5, "raman_active": true, "kinetic_energy": "Te 98%"}, {"frequency_cm-1": 58, "symmetry": "A1 (∥ c)", "relative_intensity": 2, "raman_active": true, "kinetic_energy": "Te 90%"}, {"frequency_cm-1": 60, "symmetry": "B2 (∥ b)", "relative_intensity": 0, "raman_active": true, "kinetic_energy": "Te 98%"}, {"frequency_cm-1": 72, "symmetry": "A2", "relative_intensity": null, "raman_active": true, "kinetic_energy": "Te 82%, Ge 18%"}, {"frequency_cm-1": 79, "symmetry": "A1 (∥ c)", "relative_intensity": 0, "raman_active": true, "kinetic_energy": "Te 97%"}, {"frequency_cm-1": 79, "symmetry": "B2 (∥ b)", "relative_intensity": 2, "raman_active": true, "kinetic_energy": "Te 95%"}, {"frequency_cm-1": 79, "symmetry": "B1 (∥ a)", "relative_intensity": 0, "raman_active": true, "kinetic_energy": "Te 90%"}, {"frequency_cm-1": 81, "symmetry": "B2 (∥ b)", "relative_intensity": 0, "raman_active": true, "kinetic_energy": "Te 93%"}, {"frequency_cm-1": 83, "symmetry": "A2", "relative_intensity": null, "raman_active": true, "kinetic_energy": "Te 92%"}, {"frequency_cm-1": 85, "symmetry": "B1 (∥ a)", "relative_intensity": 10, "raman_active": true, "kinetic_energy": "Te 86%"}, {"frequency_cm-1": 92, "symmetry": "A1 (∥ c)", "relative_intensity": 0, "raman_active": true, "kinetic_energy": "Te 80%, Ge 18%"}, {"frequency_cm-1": 96, "symmetry": "B2 (∥ b)", "relative_intensity": 2, "raman_active": true, "kinetic_energy": "Te 85%"}, {"frequency_cm-1": 102, "symmetry": "A1 (∥ c)", "relative_intensity": 1, "raman_active": true, "kinetic_energy": "Te 87%"}, {"frequency_cm-1": 112, "symmetry": "B2 (∥ b)", "relative_intensity": 1, "raman_active": true, "kinetic_energy": "Te 94%"}, {"frequency_cm-1": 117, "symmetry": "A1 (∥ c)", "relative_intensity": 5, "raman_active": true, "kinetic_energy": "Te 97%"}, {"frequency_cm-1": 120, "symmetry": "B2 (∥ b)", "relative_intensity": 0, "raman_active": true, "kinetic_energy": "Te 76%, Ge 22%"}, {"frequency_cm-1": 177, "symmetry": "A1 (∥ c)", "relative_intensity": 49, "raman_active": true, "kinetic_energy": "Ge 57%, Te 40%", "motion": "stretches Ge–Te"}, {"frequency_cm-1": 180, "symmetry": "B2 (∥ b)", "relative_intensity": 0, "raman_active": true, "kinetic_energy": "Ge 60%, Te 34%", "motion": "stretches Ge–Te"}, {"frequency_cm-1": 180, "symmetry": "B1 (∥ a)", "relative_intensity": 31, "raman_active": true, "kinetic_energy": "Ge 64%, Te 34%", "motion": "stretches Ge–Te"}, {"frequency_cm-1": 180, "symmetry": "A2", "relative_intensity": null, "raman_active": true, "kinetic_energy": "Ge 63%, Te 37%", "motion": "stretches Ge–Te"}, {"frequency_cm-1": 195, "symmetry": "A1 (∥ c)", "relative_intensity": 6, "raman_active": true, "kinetic_energy": "Te 70%, Ti 15%, Ge 15%", "motion": "stretches Te–Te"}, {"frequency_cm-1": 202, "symmetry": "A1 (∥ c)", "relative_intensity": 4, "raman_active": true, "kinetic_energy": "Te 47%, Ge 27%, Ti 27%"}, {"frequency_cm-1": 202, "symmetry": "B2 (∥ b)", "relative_intensity": 0, "raman_active": true, "kinetic_energy": "Te 86%", "motion": "stretches Te–Te"}, {"frequency_cm-1": 202, "symmetry": "B1 (∥ a)", "relative_intensity": 100, "raman_active": true, "kinetic_energy": "Ti 90%"}, {"frequency_cm-1": 204, "symmetry": "A2", "relative_intensity": null, "raman_active": true, "kinetic_energy": "Ti 92%"}, {"frequency_cm-1": 211, "symmetry": "B2 (∥ b)", "relative_intensity": 7, "raman_active": true, "kinetic_energy": "Ge 49%, Te 28%, Ti 23%", "motion": "stretches Ge–Te"}, {"frequency_cm-1": 246, "symmetry": "B2 (∥ b)", "relative_intensity": 4, "raman_active": true, "kinetic_energy": "Ti 70%, Te 20%"}, {"frequency_cm-1": 247, "symmetry": "A1 (∥ c)", "relative_intensity": 1, "raman_active": true, "kinetic_energy": "Ti 64%, Ge 22%"}, {"frequency_cm-1": 270, "symmetry": "B2 (∥ b)", "relative_intensity": 0, "raman_active": true, "kinetic_energy": "Ti 74%, Ge 16%"}, {"frequency_cm-1": 271, "symmetry": "A1 (∥ c)", "relative_intensity": 6, "raman_active": true, "kinetic_energy": "Ti 74%"}]}, "structure": {"cell": {"a": 3.906, "b": 16.006, "c": 10.859}, "sites": [["Ti", "4a", 0, 0.1544, 0], ["Ge", "4a", 0, 0.2696, 0.1838], ["Te", "4a", 0, 0.1206, 0.7272], ["Te", "4a", 0, 0.2254, 0.4241], ["Te", "4a", 0, 0.3952, 0.6853], ["Te", "4a", 0, 0.4754, 0.4659]], "relaxed_in": "r²SCAN+rVV10", "starting_structure": "a calculated one, made by putting other elements into a structure from the Materials Project or the Crystallography Open Database and relaxing it with the learned potential PET-OMat"}, "ground_state": {"method": "r²SCAN+rVV10", "program": "dft", "energy_above_hull_meV_per_atom": 8, "magnetic_order": "none"}, "notes_on_the_results": {"notes": ["The Born charges, as means over directions and each element's atoms, are 1.66 for Ti, 2.60 for Ge and −1.07 for Te. A line's dipole needn't follow from the mean Born charges, since their principal values run from 0.29 to 3.53 for Ti, from 1.32 to 3.28 for Ge and from −2.99 to 1.22 for Te.", "The remaining notes are on the crystal's structure and ground state.", "In r²SCAN+rVV10, a gap as narrow as this crystal's is often half the real one, or less."]}, "run_times": {"this_property": ["r²SCAN+rVV10 finite-difference Γ-point phonons with their ground state (12 atoms, 120 k-points): 4.7 min on 16 vCPUs (Intel Xeon).", "r²SCAN DFPT permittivity and Born charges with their ground state (12 atoms, 120 k-points, 675-point k-mesh for the density and further k-points of its own for the field's response): 7.5 min on 16 vCPUs (Intel Xeon).", "Together these used 3.3 vCPU-hours."]}}